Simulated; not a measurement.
{"formula": "Pd5AlSi", "space_group": "P4/mmm", "property": "relaxed structure and formation energy", "method": {"name": "r²SCAN", "program": "dft", "known_error": "On alloys and other crystals with few anions or none in our tests, it missed measured formation enthalpies by 0.05 eV per atom and volumes by 1.5% on average. Its competing phases and elements may have used any of our builds. Put on one zero, their energies agreed within 0.13 meV per atom in nine of ten, but about one magnetic run in fifty ended in another state."}, "notes": ["A learned potential took the relaxation's first steps, and DFT finished it. No distortion of lower symmetry was looked for, except any that an order of spins or orbitals brings, so the crystal may be unstable against one.", "The hull is built from a list of measured and predicted phases of these elements, in the same method. Most of those were relaxed by a learned potential and then loosely by DFT, which in a few left the potential's cell as it was.", "In our tests the cohesive energies of 22 transition metals missed by 0.4 eV per atom on average, and a compound carries its elements' errors in proportion.", "The states at the Fermi level are averaged over about 0.1 eV.", "A label such as Pd1 counts that element's sites, in the structure's order.", "The formation energy is relative to fcc Pd (ferromagnetic in r²SCAN, unlike the real metal; the moments lower that metal by about 10 meV per Pd atom), fcc Al and diamond Si.", "Our list of phases has no other structure of this formula, so none was compared."], "structure": {"cell": {"a": 3.926, "c": 6.729}, "sites": [["Pd", "1a", 0, 0, 0], ["Pd", "4i", 0, 0.5, 0.2866], ["Al", "1c", 0.5, 0.5, 0], ["Si", "1b", 0, 0, 0.5]], "relaxed_in": "r²SCAN", "before_relaxation": {"source": "a calculated one from the Alexandria database", "space_group": "P4/mmm", "cell": {"a": 3.966, "c": 6.775}, "sites": [["Pd", "1a", 0, 0, 0], ["Pd", "4i", 0, 0.5, 0.2867], ["Al", "1c", 0.5, 0.5, 0], ["Si", "1b", 0, 0, 0.5]]}}, "values": {"formation_energy_eV_per_atom": -0.681, "energy_above_hull_meV_per_atom": 22, "cohesive_energy_eV_per_atom": 4.79, "band_gap_eV": 0.0, "states_at_fermi_level_per_eV_per_atom": 0.25, "unenhanced_sommerfeld_coefficient_mJ_per_K2_per_mol_of_atoms": 0.6, "density_g_per_cm3": 9.4, "volume_Å3_per_atom": 14.82, "magnetic_order": "none", "dimensions_of_bonding": 3, "is_polar": false, "nearest_neighbours_Å": {"Pd–Si": 2.43, "Pd–Al": 2.75, "Pd–Pd": 2.75}, "neighbours": {"Pd1": "8 Pd at 2.75 Å and 4 Al at 2.78 Å [cuboctahedron]", "Pd2": "2 Si at 2.43 Å (108° apart), 7 Pd (2 at 2.75, 4 at 2.78 and 1 at 2.87 Å) and 2 Al at 2.75 Å", "Al": "12 Pd (8 at 2.75 and 4 at 2.78 Å) [cuboctahedron]", "Si": "8 Pd at 2.43 Å [cube]"}, "shortest_distances_of_other_pairs_Å": {"Al–Al": 3.93, "Si–Si": 3.93}, "lowest_mixture_of_other_formulas": [{"formula": "Pd3Si", "space_group": "Pnma", "share_of_atoms": 0.571, "formation_energy_eV_per_atom": -0.608, "structure_is_from": "the Materials Project"}, {"formula": "Pd2Al", "space_group": "Pnma", "share_of_atoms": 0.429, "formation_energy_eV_per_atom": -0.828, "structure_is_from": "the Materials Project"}], "energy_above_that_mixture_meV_per_atom": 22}, "notes_on_the_results": {"notes": ["The relaxed crystal is itself among the listed phases, one from Alexandria.", "No lower state came from starting with parallel spins."]}, "run_times": {"relaxation_and_ground_state": ["The learned potential PET-MAD, first guess at the structure, which DFT may not use (7 atoms): 9 s on 4 vCPUs (AMD EPYC).", "r²SCAN single point, 5 runs (7 atoms): from 6 s (294 k-points, light settings) to 9 s (810 k-points) on 4 vCPUs (AMD EPYC), summing to 41 s.", "r²SCAN relaxation (7 atoms, 384 k-points, 6 steps): 11 s on 4 vCPUs (AMD EPYC).", "r²SCAN relaxation (7 atoms, 810 k-points, 6 steps): 11 s on 16 vCPUs (AMD EPYC).", "r²SCAN single point with band energies (7 atoms, 392 k-points, bands at 205 k-points): 13 s on 4 vCPUs (AMD EPYC).", "Together these used 7.9 vCPU-minutes."]}}